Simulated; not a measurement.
{"series": "Responses to fields and strains: ZrO2 with n Ti on cation sites, in a cell of 32 formula units, as a (001) film at 0% strain", "what_changes": "the number n", "about": "These values are gathered from the members' own records, and the series may have further members that aren't given here. A pair of members is compared in the methods that have both. The methods disagree on it if two put it in opposite orders, each by more than any stated margin, and it's otherwise too close to tell if one is within that margin. Signs are counted likewise. A percentage is null where the mean size is within the margin. Agreement between methods doesn't show that they're right.", "quantities": [{"quantity": "the polar phase's static permittivity normal to the film", "methods_and_checks": ["DFT, for one domain at 0 K, from structures that the learned potential PET-MAD proposed. Each functional has its own relaxations. Against measurements, the static permittivity of stress-free cells in r²SCAN+rVV10 had errors of −31 to +145% (8 values) in HfO2 and its alloys and −11 to +27% (6 values) in ZrO2 and its alloys."], "members": [{"member": "n = 0 (Zr32O64)", "r²SCAN+rVV10": 26.7, "r²SCAN": 27.6, "PBEsol": 27.4, "LDA": 25.5}, {"member": "n = 2 (Zr30Ti2O64)", "r²SCAN+rVV10": 30.6, "r²SCAN": 31.6, "PBEsol": 31.0, "LDA": 27.6}, {"member": "n = 4 (Zr28Ti4O64)", "r²SCAN+rVV10": 36.3, "r²SCAN": 37.7, "PBEsol": 35.9, "LDA": 30.2}], "agreement": {"margin": 0.3, "all methods": {"on_each_member's_sign": {"agree": 3, "disagree": 0}, "on_each_pair's_order": {"agree": 3, "disagree": 0}}, "r²SCAN against r²SCAN+rVV10": {"on_each_member's_sign": {"agree": 3, "disagree": 0}, "on_each_pair's_order": {"agree": 3, "disagree": 0}, "mean_difference": 1.1, "mean_absolute_difference_as_percent_of_the_mean_size": 3.5, "mean_absolute_difference_in_changes_between_members_as_percent_of_their_mean_size": 5.2}, "PBEsol against r²SCAN+rVV10": {"on_each_member's_sign": {"agree": 3, "disagree": 0}, "on_each_pair's_order": {"agree": 3, "disagree": 0}, "mean_difference": 0.233, "mean_absolute_difference_as_percent_of_the_mean_size": 1.6, "mean_absolute_difference_in_changes_between_members_as_percent_of_their_mean_size": 11.5}, "LDA against r²SCAN+rVV10": {"on_each_member's_sign": {"agree": 3, "disagree": 0}, "on_each_pair's_order": {"agree": 3, "disagree": 0}, "mean_difference": -3.43, "mean_absolute_difference_as_percent_of_the_mean_size": 11.0, "mean_absolute_difference_in_changes_between_members_as_percent_of_their_mean_size": 51.0}}}, {"quantity": "the polar phase's e33, in C/m²", "methods_and_checks": ["DFT, for one domain at 0 K, from structures that the learned potential PET-MAD proposed. Each functional has its own relaxations. Signs are for an axis along the polarisation, as counted from the fluorite structure. This quantity wasn't checked against measurements in HfO2 or ZrO2."], "members": [{"member": "n = 0 (Zr32O64)", "r²SCAN+rVV10": -1.66, "r²SCAN": -1.49, "PBEsol": -1.57, "LDA": -1.78}, {"member": "n = 2 (Zr30Ti2O64)", "r²SCAN+rVV10": -2.17, "r²SCAN": -1.94, "PBEsol": -1.98, "LDA": -1.94}, {"member": "n = 4 (Zr28Ti4O64)", "r²SCAN+rVV10": -2.87, "r²SCAN": -2.3, "PBEsol": -2.56, "LDA": -2.22}], "agreement": {"margin": 0.015, "all methods": {"on_each_member's_sign": {"agree": 3, "disagree": 0}, "on_each_pair's_order": {"agree": 3, "disagree": 0}}, "r²SCAN against r²SCAN+rVV10": {"on_each_member's_sign": {"agree": 3, "disagree": 0}, "on_each_pair's_order": {"agree": 3, "disagree": 0}, "mean_difference": 0.323, "mean_absolute_difference_as_percent_of_the_mean_size": 14.5, "mean_absolute_difference_in_changes_between_members_as_percent_of_their_mean_size": 33.1}, "PBEsol against r²SCAN+rVV10": {"on_each_member's_sign": {"agree": 3, "disagree": 0}, "on_each_pair's_order": {"agree": 3, "disagree": 0}, "mean_difference": 0.197, "mean_absolute_difference_as_percent_of_the_mean_size": 8.8, "mean_absolute_difference_in_changes_between_members_as_percent_of_their_mean_size": 18.2}, "LDA against r²SCAN+rVV10": {"on_each_member's_sign": {"agree": 3, "disagree": 0}, "on_each_pair's_order": {"agree": 3, "disagree": 0}, "mean_difference": 0.253, "mean_absolute_difference_as_percent_of_the_mean_size": 14.9, "mean_absolute_difference_in_changes_between_members_as_percent_of_their_mean_size": 63.6}}}, {"quantity": "the polar phase's d33 with its plane clamped, in pm/V", "methods_and_checks": ["DFT, for one domain at 0 K, from structures that the learned potential PET-MAD proposed. Each functional has its own relaxations. Signs are for an axis along the polarisation, as counted from the fluorite structure. This quantity wasn't checked against measurements in HfO2 or ZrO2."], "members": [{"member": "n = 0 (Zr32O64)", "r²SCAN+rVV10": -4.42, "r²SCAN": -3.91, "PBEsol": -4.3, "LDA": -4.77}, {"member": "n = 2 (Zr30Ti2O64)", "r²SCAN+rVV10": -6.11, "r²SCAN": -5.44, "PBEsol": -5.72, "LDA": -5.29}, {"member": "n = 4 (Zr28Ti4O64)", "r²SCAN+rVV10": -8.81, "r²SCAN": -6.45, "PBEsol": -8.09, "LDA": -6.28}], "agreement": {"margin": 0.05, "all methods": {"on_each_member's_sign": {"agree": 3, "disagree": 0}, "on_each_pair's_order": {"agree": 3, "disagree": 0}}, "r²SCAN against r²SCAN+rVV10": {"on_each_member's_sign": {"agree": 3, "disagree": 0}, "on_each_pair's_order": {"agree": 3, "disagree": 0}, "mean_difference": 1.18, "mean_absolute_difference_as_percent_of_the_mean_size": 18.3, "mean_absolute_difference_in_changes_between_members_as_percent_of_their_mean_size": 42.1}, "PBEsol against r²SCAN+rVV10": {"on_each_member's_sign": {"agree": 3, "disagree": 0}, "on_each_pair's_order": {"agree": 3, "disagree": 0}, "mean_difference": 0.41, "mean_absolute_difference_as_percent_of_the_mean_size": 6.4, "mean_absolute_difference_in_changes_between_members_as_percent_of_their_mean_size": 13.7}, "LDA against r²SCAN+rVV10": {"on_each_member's_sign": {"agree": 3, "disagree": 0}, "on_each_pair's_order": {"agree": 3, "disagree": 0}, "mean_difference": 1.0, "mean_absolute_difference_as_percent_of_the_mean_size": 19.1, "mean_absolute_difference_in_changes_between_members_as_percent_of_their_mean_size": 65.6}}}, {"quantity": "the tetragonal phase's static permittivity normal to the film, with its fourfold axis in the film's plane", "methods_and_checks": ["DFT, for one domain at 0 K, from structures that the learned potential PET-MAD proposed. Each functional has its own relaxations. Against measurements, the static permittivity of stress-free cells in r²SCAN+rVV10 had errors of −31 to +145% (8 values) in HfO2 and its alloys and −11 to +27% (6 values) in ZrO2 and its alloys."], "members": [{"member": "n = 0 (Zr32O64)", "r²SCAN+rVV10": 69.7, "r²SCAN": 81.7, "PBEsol": 76.4, "LDA": 58.3}, {"member": "n = 2 (Zr30Ti2O64)", "r²SCAN+rVV10": 69.1, "r²SCAN": 74.8, "PBEsol": 72.0, "LDA": 61.8}, {"member": "n = 4 (Zr28Ti4O64)", "note": "In r²SCAN+rVV10, r²SCAN and PBEsol the tetragonal cell has distorted with the cell's own period, and only 54 to 79% of the Hf and Zr that could have eight bonds keep them. That can halve its permittivity. The tetragonal phase's ions don't respond linearly to fields of ±1 MV/cm in r²SCAN+rVV10, so its linear values may hold only for much smaller ones.", "r²SCAN+rVV10": 65.8, "r²SCAN": 58.4, "PBEsol": 55.3, "LDA": 70.1}], "agreement": {"margin": 0.6, "all methods": {"on_each_member's_sign": {"agree": 3, "disagree": 0}, "on_each_pair's_order": {"agree": 0, "disagree": 3}}, "r²SCAN against r²SCAN+rVV10": {"on_each_member's_sign": {"agree": 3, "disagree": 0}, "on_each_pair's_order": {"agree": 2, "disagree": 0, "too_close_to_tell": 1}, "mean_difference": 3.43, "mean_absolute_difference_as_percent_of_the_mean_size": 12.3, "mean_absolute_difference_in_changes_between_members_as_percent_of_their_mean_size": 497.4}, "PBEsol against r²SCAN+rVV10": {"on_each_member's_sign": {"agree": 3, "disagree": 0}, "on_each_pair's_order": {"agree": 2, "disagree": 0, "too_close_to_tell": 1}, "mean_difference": -0.3, "mean_absolute_difference_as_percent_of_the_mean_size": 9.8, "mean_absolute_difference_in_changes_between_members_as_percent_of_their_mean_size": 441.0}, "LDA against r²SCAN+rVV10": {"on_each_member's_sign": {"agree": 3, "disagree": 0}, "on_each_pair's_order": {"agree": 0, "disagree": 2, "too_close_to_tell": 1}, "mean_difference": -4.8, "mean_absolute_difference_as_percent_of_the_mean_size": 11.2, "mean_absolute_difference_in_changes_between_members_as_percent_of_their_mean_size": 402.6}}}, {"quantity": "the monoclinic phase's static permittivity normal to the film, with its long axis (when stress-free) along the film's normal and its twofold axis in the film's plane", "methods_and_checks": ["DFT, for one domain at 0 K, from structures that the learned potential PET-MAD proposed. Each functional has its own relaxations. Against measurements, the static permittivity of stress-free cells in r²SCAN+rVV10 had errors of −31 to +145% (8 values) in HfO2 and its alloys and −11 to +27% (6 values) in ZrO2 and its alloys."], "members": [{"member": "n = 0 (Zr32O64)", "r²SCAN+rVV10": 16.4, "r²SCAN": 16.8, "PBEsol": 17.0, "LDA": 16.0}, {"member": "n = 2 (Zr30Ti2O64)", "r²SCAN+rVV10": 17.2, "r²SCAN": 17.7, "PBEsol": 17.8, "LDA": 16.7}, {"member": "n = 4 (Zr28Ti4O64)", "r²SCAN+rVV10": 17.9, "r²SCAN": 18.3, "PBEsol": 18.3, "LDA": 17.2}], "agreement": {"margin": 0.2, "all methods": {"on_each_member's_sign": {"agree": 3, "disagree": 0}, "on_each_pair's_order": {"agree": 3, "disagree": 0}}, "r²SCAN against r²SCAN+rVV10": {"on_each_member's_sign": {"agree": 3, "disagree": 0}, "on_each_pair's_order": {"agree": 3, "disagree": 0}, "mean_difference": 0.433, "mean_absolute_difference_as_percent_of_the_mean_size": 2.5, "mean_absolute_difference_in_changes_between_members_as_percent_of_their_mean_size": 6.7}, "PBEsol against r²SCAN+rVV10": {"on_each_member's_sign": {"agree": 3, "disagree": 0}, "on_each_pair's_order": {"agree": 3, "disagree": 0}, "mean_difference": 0.533, "mean_absolute_difference_as_percent_of_the_mean_size": 3.1, "mean_absolute_difference_in_changes_between_members_as_percent_of_their_mean_size": 13.3}, "LDA against r²SCAN+rVV10": {"on_each_member's_sign": {"agree": 3, "disagree": 0}, "on_each_pair's_order": {"agree": 3, "disagree": 0}, "mean_difference": -0.533, "mean_absolute_difference_as_percent_of_the_mean_size": 3.1, "mean_absolute_difference_in_changes_between_members_as_percent_of_their_mean_size": 20.0}}}]}